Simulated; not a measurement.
{"formula": "EuPtAs", "space_group": "I4_1md", "property": "orbital make-up of the electronic states", "method": {"name": "r²SCAN, with Löwdin's projections of the states", "program": "our DFT code", "known_error": "In our tests on 61 crystals, our DFT code and VASP agreed within 0.05 eV on a centre and 1 point on a share nine times in ten, but another choice of orbitals often changes a share by 10 to 60% of itself, and typically moves a centre by 0.1 eV, or by 0.3 for an early metal's d and 0.7 for a metal's p."}, "notes": ["Our DFT code projects the states on free atoms' orbitals, made orthogonal by Löwdin's method, and our own script averages over energy, so counts and shares are approximate.", "A shell's centre is the mean energy of the middle 80% of its filled states, over all its element's atoms, and its marks are the means around their 10% and 90% points. Its count includes its share of the bonds, so a formally empty shell has one too.", "Energies are from the Fermi level, and states are counted down to −12 eV, or −17 for Eu 5d, As 4s and As 4p. A shell may have gaps between its marks, so its centre is a mean and needn't be a level. Weight in a distant band can pull a mark far out, and the centre too.", "Densities of states are of both spins, and are converged to about 5%, except beside narrow peaks and in dips. Those at the Fermi level are averaged over about 0.1 eV, so beside a steep edge they take in its tail.", "The rest of the states lies in shells that aren't named, such as most elements' outer s, or in no orbital, as between the atoms. Most metals' empty p shells aren't projected on, so their neighbours' counts and shares take in part of that weight.", "The d shell of Eu is wide enough to take in part of the neighbours' states, so its weight in the filled states and at the Fermi level can be too high.", "These states are calculated without spin–orbit coupling, which would split Eu 4f and Pt 5d.", "The remaining notes are on the crystal's structure and ground state.", "r²SCAN can make the volume of a compound of divalent Eu 5% too small. It also binds trivalent Eu too weakly, by about 0.6 eV for each Eu atom beyond its usual error, in our test against measurement.", "r²SCAN puts europium's filled 4f states too high, which often closes a gap.", "r²SCAN can choose the wrong magnetic order in a metal."], "caution": "The crystal's structure or ground state is in some doubt; see the notes after the results.", "values": {"filled_shells": {"Eu 5d": {"electrons_per_atom": 1.6, "centre_eV": null, "lower_mark_eV": null, "upper_mark_eV": -0.6}, "Eu 4f": {"electrons_per_atom": 6.8, "centre_eV": -0.29, "lower_mark_eV": -0.5, "upper_mark_eV": -0.2}, "Pt 5d": {"electrons_per_atom": 9.0, "centre_eV": -3.47, "lower_mark_eV": -5.3, "upper_mark_eV": -1.7}, "As 4s": {"electrons_per_atom": 1.5, "centre_eV": -11.64, "lower_mark_eV": -12.1, "upper_mark_eV": -6.9}, "As 4p": {"electrons_per_atom": 3.6, "centre_eV": -3.58, "lower_mark_eV": -5.9, "upper_mark_eV": -0.8}}, "states_at_the_fermi_level_per_eV_per_atom": 0.73, "mean_states_per_eV_per_atom_in_ranges_from_the_fermi_level": {"−1.5 to 0 eV": 2.0, "−0.3 to 0 eV": 4.34, "0 to 0.3 eV": 0.48, "0 to 1.5 eV": 0.4}, "shares_at_the_fermi_level_percent": {"Eu 4f": 58, "As 4p": 16, "Pt 5d": 12, "Eu 5d": 10, "As 4s": 1, "the rest": 3}, "states_at_the_fermi_level_per_eV_per_atom_of_its_element": {"Eu 5d": 0.22, "Eu 4f": 1.28, "Pt 5d": 0.25, "As 4s": 0.017, "As 4p": 0.35}}, "structure": {"cell": {"a": 4.215, "c": 14.988}, "sites": [["Eu", "4a", 0, 0, 0], ["Pt", "4a", 0, 0, 0.4166], ["As", "4a", 0, 0, 0.5817]], "relaxed_in": "r²SCAN", "starting_structure": "a calculated one from the Materials Project"}, "ground_state": {"method": "r²SCAN", "program": "our DFT code", "energy_above_hull_meV_per_atom": 0, "magnetic_order": "antiferromagnetic", "kind_of_order_is_decided_in_this_method": false}, "notes_on_the_results": {"notes": ["Part of Eu 5d lies far down, among the s bands, which pull its lower mark down to −10.1 eV, and can pull its centre too, which comes out at −3.48 eV, so neither is given as a value.", "Within 1.5 eV of the Fermi level the density of states, per eV and atom and averaged over about 0.1 eV, is highest (8.69) at −0.30 eV. It stays above half of that from −0.42 to −0.18 eV. Within 1.5 eV of the Fermi level it is lowest (0.30) at +0.75 eV.", "The remaining notes are on the crystal's structure and ground state.", "The magnetic order is undecided, since the lowest states are too close to rank with confidence.", "Spin–orbit coupling takes the ground state's density of states at the Fermi level from 0.73 to 1.20 per eV per atom. So large a change may come from a sharp peak, and is then unreliable."]}, "run_times": {"this_property": ["Our DFT code, r²SCAN single point with density of states (24 atoms, 5×5×5 k-mesh, 576-point k-mesh for the density of states, spin-polarised): 16 min on 16 vCPUs (AMD EPYC)."]}}